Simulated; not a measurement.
{"formula": "NiPdIn4", "space_group": "I4/mcm", "property": "optical response and colour of a metal", "method": {"name": "r²SCAN", "program": "dft", "known_error": "In our tests on 21 metals, its reflectance near 633 nm missed the measured one by 4 percentage points in the median, but by 19 to 28 in copper, TiN and AuAl₂, and in an earlier test by 38 in VN."}, "notes": ["The spectrum is that of independent particles, without local fields or spin–orbit coupling. The free electrons' damping isn't calculated, but taken as 0.1 eV. The transitions between bands are smeared by 0.1 eV, and their lifetimes, which would smooth peaks and dips, are left out.", "A reflectance is a flat surface's at normal incidence, and the colour is that of its mirror reflection in daylight. They and ε are means over polarisations. The film is free-standing and has that mean ε, and the sunlight is AM1.5G. The sphere is far smaller than the wavelength, and a value for a range is a mean over photon energy. The dip is the lowest clear local minimum from 390 to 750 nm, and its place is only rough.", "The lowest plasmon is taken as the first energy at which ε₁ rises through zero with an ε₂ under 2, or under 5 if that zero is sharp. The strongest peak of energy loss can lie far higher. Over 8 eV ε₁ often grazes zero, so the plasmon can be many eV wide, and another zero could have counted. Its energy hasn't been tested against measurement."], "structure": {"cell": {"a": 6.378, "c": 11.6}, "sites": [["Ni", "4a", 0, 0, 0.25], ["Pd", "4c", 0, 0, 0], ["In", "16l", 0.1771, 0.6771, 0.1327]], "relaxed_in": "r²SCAN", "starting_structure": "a calculated one from the Alexandria database"}, "values": {"unscreened_plasma_energy_of_free_electrons_eV": 5.93, "least_unscreened_plasma_energy_over_polarisations_eV": 5.13, "polarisation_of_plasmon_and_onset": "across c", "lowest_plasmon_eV": 12.28, "interband_onset_eV": null, "reflectance_percent": {"450 nm": 63, "550 nm": 55, "633 nm": 59, "650 nm": 60}, "permittivity_at_633_nm": {"ε1": -5.2, "ε2": 14}, "dip_in_reflectance": {"wavelength_nm": 570, "reflectance_percent": 55}, "interband_ε2": {"0.5 eV": 83, "0.75 eV": 53, "1 eV": 37, "1.25 eV": 21, "1.5 eV": 15, "2 eV": 14, "3 eV": 14, "5 eV": 6.0}, "plasmonic_quality_−ε1/ε2_at_633_nm": 0.38, "colour_CIELAB": {"L*": 80, "a*": 2, "b*": -5, "C*": 5}, "sunlight_absorbed_by_an_opaque_piece_percent": 30, "daylight_through_a_10_nm_film_percent": 25, "width_of_hyperbolic_range_eV": 0.0, "absorption_of_a_small_sphere_in_water_um2_per_um3": {"400 to 700 nm": 14, "700 to 1350 nm": 4.5}, "mean_interband_ε2_from_800_to_2500_nm": 39}, "ground_state": {"method": "r²SCAN", "program": "dft", "energy_above_hull_meV_per_atom": 72, "magnetic_order": "none"}, "notes_on_the_results": {"notes": ["The free electrons' plasma energy is 5.93 eV (6.3 across c and 5.1 along c). The plasmon is given for light polarised across c, where the crystal conducts best. With the transitions between bands, the lowest plasmon lies at 12.28 eV, where that polarisation's ε₁ rises through zero and ε₂, with the free electrons' part, is 0.70.", "Up to 8 eV, the mean ε₂ of the transitions between bands has a local peak of 20 at 2.5 eV. For light polarised across c, the ε₂ of the transitions between bands is already over 1 at 0.3 eV, the lowest energy that is looked at, so no onset is given. A clear window, in which it stays under 1 just above the plasmon, is looked for only where the plasmon lies under 5 eV.", "At 633 nm, by axis, ε is −10 + 13i across c and 4.7 + 15i along c. Depending on the polarisation, it reflects 66% across c and 44% along c, a contrast of 22 points.", "The absorption of a small sphere of it in water has no strong, clear peak between 0.5 and 5 eV, but rises to 84 μm² per μm³ by 5 eV. The sphere's plasmon needs ε₁ near −3.5 and a small ε₂.", "From 1.73 eV to 2.44 eV, ε₁ is negative for one polarisation and positive for another. But to count as hyperbolic it has to be larger in size than ε₂ in both, and no such range is 0.05 eV wide. Within that stretch it comes nearest at 2.08 eV, where ε is −6.9 + 14i across c and 6.3 + 17i along c."]}, "run_times": {"this_property": ["r²SCAN single point with independent-particle optics (12 atoms, 245 k-points, 179 bands, k·p interpolation between the k-points): 85 s on 4 vCPUs (AMD EPYC)."]}}